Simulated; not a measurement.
{"formula": "BaRh2Ga5", "space_group": "Immm", "property": "optical response and colour of a metal", "method": {"name": "r²SCAN", "program": "dft", "known_error": "In our tests on 21 metals, its reflectance near 633 nm missed the measured one by 4 percentage points in the median, but by 19 to 28 in copper, TiN and AuAl₂, and in an earlier test by 38 in VN."}, "notes": ["The spectrum is that of independent particles, without local fields or spin–orbit coupling. The free electrons' damping isn't calculated, but taken as 0.1 eV. The transitions between bands are smeared by 0.1 eV, and their lifetimes, which would smooth peaks and dips, are left out.", "A reflectance is a flat surface's at normal incidence, and the colour is that of its mirror reflection in daylight. They and ε are means over polarisations. The film is free-standing and has that mean ε, and the sunlight is AM1.5G. The sphere is far smaller than the wavelength, and a value for a range is a mean over photon energy.", "The lowest plasmon is taken as the first energy at which ε₁ rises through zero with an ε₂ under 2, or under 5 if that zero is sharp. The strongest peak of energy loss can lie far higher. Over 8 eV ε₁ often grazes zero, so the plasmon can be many eV wide, and another zero could have counted. Its energy hasn't been tested against measurement."], "values": {"unscreened_plasma_energy_of_free_electrons_eV": 4.58, "least_unscreened_plasma_energy_over_polarisations_eV": 3.88, "polarisation_of_plasmon_and_onset": "along a", "lowest_plasmon_eV": 12.7, "interband_onset_eV": null, "reflectance_percent": {"450 nm": 48, "550 nm": 57, "633 nm": 60, "650 nm": 61}, "permittivity_at_633_nm": {"ε1": -5.8, "ε2": 15}, "interband_ε2": {"0.5 eV": 60, "0.75 eV": 39, "1 eV": 33, "1.25 eV": 26, "1.5 eV": 24, "2 eV": 14, "3 eV": 7.4, "5 eV": 7.5}, "plasmonic_quality_−ε1/ε2_at_633_nm": 0.4, "colour_CIELAB": {"L*": 80, "a*": -4, "b*": 8, "C*": 9}, "sunlight_absorbed_by_an_opaque_piece_percent": 39, "daylight_through_a_10_nm_film_percent": 30, "width_of_hyperbolic_range_eV": 0.0, "absorption_of_a_small_sphere_in_water_um2_per_um3": {"400 to 700 nm": 24, "700 to 1350 nm": 5.5}, "mean_interband_ε2_from_800_to_2500_nm": 34}, "structure": {"cell": {"a": 4.202, "b": 7.107, "c": 10.602}, "sites": [["Ba", "2a", 0, 0, 0], ["Rh", "4j", 0.5, 0, 0.2781], ["Ga", "2d", 0.5, 0, 0.5], ["Ga", "8l", 0, 0.1926, 0.3349]], "relaxed_in": "r²SCAN", "starting_structure": "a calculated one from the Alexandria database"}, "ground_state": {"method": "r²SCAN", "program": "dft", "energy_above_hull_meV_per_atom": 35, "magnetic_order": "none"}, "notes_on_the_results": {"notes": ["The free electrons' plasma energy is 4.58 eV (5.6 along a, 3.9 along b and 4.0 along c). The plasmon is given for light polarised along a, where the crystal conducts best. That polarisation's ε₁ first rises through zero at 2.95 eV, but with an ε₂ of 6.8 that is too damped to count as a plasmon. The lowest zero that is sharp, or has little loss, is the plasmon at 12.70 eV.", "For light polarised along a, the ε₂ of the transitions between bands is already over 1 at 0.3 eV, the lowest energy that is looked at, so no onset is given. A clear window, in which it stays under 1 just above the plasmon, is looked for only where the plasmon lies under 5 eV.", "At 633 nm, by axis, ε is −8.5 + 9.7i along a, −11 + 18i along b and 2.2 + 16i along c. Depending on the polarisation, it reflects 65% along a, 66% along b and 48% along c, a contrast of 19 points by the unrounded values.", "The absorption of a small sphere of it in water has no strong, clear peak between 0.5 and 5 eV, but rises to 62 μm² per μm³ by 5 eV. The sphere's plasmon needs ε₁ near −3.5 and a small ε₂.", "From 2.95 eV to 3.57 eV, ε₁ is negative for one polarisation and positive for another, and that is the widest of several such stretches. But to count as hyperbolic it has to be larger in size than ε₂ in both, and no such range is 0.05 eV wide. Within that stretch it comes nearest at 3.08 eV, where ε is 1.1 + 7.8i along a, −1.1 + 6.5i along b and −0.49 + 8.8i along c."]}, "run_times": {"this_property": ["r²SCAN single point with independent-particle optics (8 atoms, 360 k-points, 118 bands, k·p interpolation between the k-points): 80 s on 4 vCPUs (AMD EPYC)."]}}